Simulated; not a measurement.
{"formula": "Na2InVBr6", "space_group": "P1", "property": "Bader charges", "method": {"name": "r²SCAN+U+rVV10 (U = 1 eV on V), with Bader's analysis of the density", "program": "our DFT code", "known_error": "In our tests on over 100 crystals, our DFT code's and VASP's mean charges of an element differed by 0.01 e in the median, and by about 0.3 e at most, in perchlorates, where our DFT code's match a calculation with all the electrons."}, "notes": ["A Bader charge is not an oxidation state: in a salt it's usually smaller, and in an alloy it also counts how the atoms share the space.", "Our own script averages the atoms' charges, and gives any maximum of the density on a bond between two like atoms of a non-metal or metalloid to those atoms.", "The remaining notes are on the crystal's structure and ground state.", "In our tests on five chlorides and bromides, the gap in r²SCAN with a U was up to 1.5 eV too narrow.", "r²SCAN+U+rVV10 can choose the wrong magnetic order, or give one to a crystal that really has none.", "With a U, an order of the d orbitals can distort a crystal far more than it really does."], "caution": "The crystal's structure or ground state is in some doubt; see the notes after the results.", "values": {"mean_charges_e": {"Na": 0.87, "In": 0.78, "V": 1.63, "Br": -0.69}, "mean_basin_volumes_Å3": {"Na": 9.6, "In": 29.6, "V": 10.6, "Br": 38.8}}, "structure": {"cell": {"a": 7.168, "b": 7.198, "c": 7.751, "alpha": 62.6, "beta": 62.89, "gamma": 60.27}, "sites": [["Na", "1a", 0, 0, 0], ["Na", "1a", 0.4771, 0.4787, 0.5643], ["In", "1a", 0.1874, 0.1848, 0.4372], ["V", "1a", 0.6706, 0.6695, 0.9901], ["Br", "1a", 0.0389, 0.7427, 0.773], ["Br", "1a", 0.2928, 0.6145, 0.2271], ["Br", "1a", 0.4492, 0.0335, 0.7699], ["Br", "1a", 0.6176, 0.8604, 0.2278], ["Br", "1a", 0.7513, 0.4462, 0.7672], ["Br", "1a", 0.858, 0.2925, 0.229]], "relaxed_in": "r²SCAN+U+rVV10 (U = 1 eV on V)", "starting_structure": "a calculated one from the Alexandria database"}, "ground_state": {"method": "r²SCAN+U+rVV10", "program": "our DFT code", "energy_above_hull_meV_per_atom": 125, "magnetic_order": "antiferromagnetic", "kind_of_order_is_decided_in_this_method": false}, "notes_on_the_results": {"notes": ["The remaining notes are on the crystal's structure and ground state.", "The crystal's structure is within 0.1 Å of space group R3.", "The crystal's relaxation began in space group R3 with 10 atoms in the primitive cell, and didn't keep that symmetry.", "The magnetic order is undecided, since the lowest states are too close to rank with confidence. The spins lie 7.2 Å or more apart and hardly couple, so they would be paramagnetic at all but the lowest temperatures.", "The gap depends on the order: in r²SCAN+U+rVV10 and on the same k-points, another state, with a net moment of 2.0 μB per formula unit, has a gap that is 0.06 eV narrower."]}, "run_times": {"this_property": ["Our DFT code, r²SCAN+U+rVV10 single point with Bader charges (20 atoms, 72 k-points, spin-polarised): 2.7 min on 16 vCPUs (Intel Xeon)."]}}